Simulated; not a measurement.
{"formula": "TiCo", "space_group": "Pm-3m", "property": "relaxed structure and ground state", "method": {"name": "B3LYP", "program": "dft", "in_general": "The crystal is relaxed with density functional theory in a plane-wave PAW code, using B3LYP, a hybrid functional that was fitted to molecules, with a fifth of exact exchange, with spin. DFT starts from a learned potential's guess (PET-MAD or PET-OMat) where that lies near the starting structure, and from the starting structure too where the guess goes far. A few collinear magnetic orders are tried wherever a moment survives, and the relaxation keeps the starting symmetry unless such an order lowers it. All this is at 0 K, for perfectly ordered crystals, without zero-point energy, spin–orbit coupling, a Hubbard U or long-range dispersion forces. Here r²SCAN relaxes each crystal first and searches its magnetic orders. B3LYP then relaxes it again on a coarser k-mesh, and its energy is corrected to the usual mesh by the change that r²SCAN shows between the two. In HSE06, where we tested it, that leaves an error of about 2 meV per atom in an insulator, and up to 20 in a metal. Where both functionals give a crystal no moments and a gap of over 0.15 eV, and r²SCAN shows that the coarser mesh displaces its structure, that is corrected in the same way.", "caveats": ["In a magnetic alloy or element, B3LYP has several states of the d orbitals, and one of lower symmetry may lie below this one. In our tests in HSE06 one did in four of eight such metals, by 0.04 to 0.21 eV per atom.", "The hcp Co that was compared keeps the crystal's symmetry. In our tests in HSE06, a state of its d orbitals with lower symmetry lay up to 0.11 eV per atom below that, though still above fcc Co."]}, "notes": ["In a magnetic alloy or element, B3LYP has several states of the d orbitals, and one of lower symmetry may lie below this one. In our tests in HSE06 one did in four of eight such metals, by 0.04 to 0.21 eV per atom.", "B3LYP began from r²SCAN's result, and ran on a coarser k-mesh. Its energy is corrected to the usual mesh by the change that r²SCAN shows between the two, which in a metal leaves it uncertain by 5 to 20 meV per atom.", "The hcp Co that was compared keeps the crystal's symmetry. In our tests in HSE06, a state of its d orbitals with lower symmetry lay up to 0.11 eV per atom below that, though still above fcc Co."], "values": {"volume_Å3_per_atom": 13.91, "density_g_per_cm3": 6.38, "band_gap_eV": 0.0, "magnetic_order": "ferromagnetic", "net_spin_moment_μB_per_formula_unit": 0.9, "largest_atomic_spin_moment_μB": 1.64}, "structure": {"cell": {"a": 3.03}, "sites": [["Ti", "1a", 0, 0, 0], ["Co", "1b", 0.5, 0.5, 0.5]], "relaxed_in": "B3LYP", "starting_structure": "a calculated one from the Materials Project", "before_relaxation": {"space_group": "Pm-3m", "cell": {"a": 2.986}, "sites": [["Ti", "1a", 0, 0, 0], ["Co", "1b", 0.5, 0.5, 0.5]]}}, "notes_on_the_results": {"notes": ["Relaxed TiCo: space group Pm-3m, 2 atoms in the primitive cell, 13.91 Å³ per atom, 6.38 g/cm³", "Neighbours: Ti has 8 Co at 2.62 Å and 6 Ti at 3.03 Å. Co has 8 Ti at 2.62 Å and 6 Co at 3.03 Å.", "Formation energy: −0.467 eV per atom, from hcp Ti (space group P6_3/mmc) and ferromagnetic fcc Co (space group Fm-3m; B3LYP puts this form 191 meV per atom lower than hcp Co).", "Magnetism: ferromagnetic, with a net moment of 0.90 μB per formula unit (μ₀M = 0.376 T). The moments within atomic spheres, whose radii are about 0.4 of each atom's shortest bond and so grow with it, are Ti −0.43, Co 1.64 μB. The opposed moments on Ti are too small to count in the order's name, and over 0.5 μB they would make it ferrimagnetic. This order is the lowest that a search in r²SCAN found from seven collinear starts. In r²SCAN itself, the best order with opposed spins lies 84 meV per Co above parallel spins.", "r²SCAN had relaxed the crystal to 13.34 Å³ per atom.", "Band gap (B3LYP): none, so it is a metal."]}, "run_times": {"this_calculation": ["r²SCAN single point, 10 runs: from 4 s (2 atoms, 500 k-points, spin-polarised) to 21 s (8 atoms, 512 k-points, spin-polarised, light settings) on 4 vCPUs, summing to 1.9 min.", "r²SCAN single point (8 atoms, 2,048 k-points, spin-polarised): 12 s on 16 vCPUs (AMD EPYC).", "r²SCAN relaxation, 4 runs (spin-polarised): from 9 s (2 atoms, 8,192 k-points, 4 steps) to 23 s (4 atoms, 810 k-points, 6 steps) on 4 vCPUs, summing to 52 s.", "r²SCAN relaxation, 2 runs (spin-polarised): 10 s (8 atoms, 392 k-points, 6 steps) and 20 s (4 atoms, 3,872 k-points, 5 steps) on 16 vCPUs.", "B3LYP single point, 6 runs (spin-polarised): from 77 s (2 atoms, 2,048 k-points) to 15 min (4 atoms, 1,024 k-points) on 16 vCPUs, summing to 37 min.", "B3LYP single point, with its SCF unconverged (4 atoms, 1,024 k-points, spin-polarised): 80 s on 16 vCPUs (Intel Xeon).", "B3LYP relaxation (2 atoms, 2,048 k-points, spin-polarised, 4 steps): 4.7 min on 16 vCPUs (AMD EPYC).", "Together these used 12 vCPU-hours."]}}